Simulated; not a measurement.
{"material": "amorphous Sn₇₀Ga₂₅Ge₅ oxide", "family": "amorphous oxide semiconductors", "design": {"base": "Sn", "second": "Ga", "second_percent": 25, "third": "Ge", "third_percent": 5, "fourth": null, "fourth_percent": 0}, "nominal_atomic_percent": {"Ga": 8.7, "Ge": 1.74, "O": 65.22, "Sn": 24.35}, "method": "One cell of this glass, which learned potentials quenched from the melt and DFT then relaxed. One cell's values scatter about the glass's. Springs kept the hot anions from pairing. So fast a quench leaves more disorder than a real glass has, and the composition may really crystallise or unmix. VASP then calculated the cells in r²SCAN+rVV10 at one k-point, without spin. A cell counts as relaxed if no force is over 0.15 eV/Å. A learned potential proposes how the ions follow a strain or a field, and directions in which it slides are pinned. That can leave one cell's modulus a fifth too high. The moduli are Voigt's averages, an upper bound. Neighbours are counted within 1.32 times the cation's usual distance to its three nearest anions, and their means are over the cations. The mean bond length averages each kind of bond's median. The formation energy is from the elements' crystals and molecules, whose runs had their own cutoff and k-meshes, with no correction. The electrons' responses are plain r²SCAN's. ε∞ is from our DFT code, by perturbation theory on a 3×3×3 mesh, with the cells as VASP had relaxed them. The ions' part of κ is VASP's, with Born charges from a finite field at one k-point. The spectrum is VASP's, of independent electrons on a 3×3×3 mesh, with the empty bands raised by HSE06's shift. Tauc's line is fitted where α is 30,000 to 200,000 per cm, and no gap is given where it ends well below the cells' lowest transitions. The index is at 633 nm, from our DFT code's ε∞, with that spectrum's dispersion.", "check_against_measurements": {"summary": "Against measurements on dense films and bulk glasses of oxides and oxynitrides, this method's mean error, and its root-mean-square error in a change, were: density 1% low and 5% (45 cases); Young's modulus 18% low and 21% (29 cases); index 1% high and 3% (34 cases); dielectric constant κ 3% low and 37% (76 cases); Tauc gap 13% low and 23% (31 cases, and 1 with no value). Over amorphous materials of all sorts, they were 1% high and 2% for 50 bond lengths, and 1% high and 13% for 53 coordination numbers. No formation energy or thermal conductivity was compared. Those cases had ε∞ from VASP's finite field at one k-point, so the index and κ with our DFT code's ε∞ haven't been compared with measurements.", "properties": {"density": {"bar": "met", "least_change_taken_as_resolved": "12%"}, "Young's modulus": {"bar": "missed, with an error in a change of 21% (23% among films), against a bar of 11% and 64% for predicting no change", "least_change_taken_as_resolved": "26%"}, "refractive index": {"bar": "missed, with an error in a change of 4.1% among films, against a bar of 3.5% and 19% for predicting no change", "least_change_taken_as_resolved": "7%"}, "dielectric constant κ": {"bar": "missed, with an error in a change of 37% (45% among films), against a bar of 15% and 90% for predicting no change", "least_change_taken_as_resolved": "57%"}, "mean bond length": {"bar": "missed, with an error in a change of 2.7% among films, against a bar of 2% and 22% for predicting no change", "least_change_taken_as_resolved": "4%"}, "mean coordination number": {"bar": "missed, with an error in a change of 13% (15% among films), against a bar of 10% and 69% for predicting no change", "least_change_taken_as_resolved": "17%"}}}, "atoms_in_the_cell": {"Ga": 8, "Ge": 2, "O": 64, "Sn": 24}, "density_g_per_cm3": 6.165, "youngs_modulus_gpa": 131.766, "mean_coordination": 5.676, "mean_bond_length_angstrom": 2.034, "formation_energy_ev_per_atom": -1.787, "static_dielectric_constant": 14.33, "refractive_index": 2.058, "tauc_gap_ev": 2.576, "bulk_modulus_gpa": 109.24, "shear_modulus_gpa": 50.72, "electronic_dielectric_constant": 4.059, "hse06_gap_between_levels_at_gamma_ev": 2.463, "failures": [], "structure_from_the_learned_potential": {"cubic_cell_side_angstrom": 10.739, "positions_angstrom": {"Ga": [[7.046, 0.2, 5.755], [2.841, 6.676, 7.743], [7.745, 5.35, 0.235], [0.539, 0.593, 0.806], [5.838, 6.125, 3.117], [6.674, 8.636, 0.523], [0.643, 4.77, 7.627], [0.143, 5.331, 0.497]], "Ge": [[2.828, 9.235, 5.57], [7.92, 10.31, 2.758]], "O": [[5.472, 1.929, 0.328], [5.03, 7.928, 10.463], [5.167, 2.606, 8.331], [7.046, 4.764, 6.37], [10.113, 1.054, 10.157], [3.255, 8.278, 3.903], [2.168, 1.696, 0.764], [7.698, 6.378, 3.648], [7.751, 7.042, 7.631], [4.496, 7.591, 7.794], [2.122, 5.196, 8.67], [4.582, 0.217, 9.334], [3.978, 5.137, 6.931], [3.24, 9.94, 7.266], [5.275, 5.356, 9.225], [2.68, 9.938, 10.483], [1.409, 5.112, 1.812], [9.251, 10.617, 3.879], [9.25, 5.548, 1.36], [8.132, 9.15, 1.559], [1.53, 3.865, 6.215], [10.478, 1.538, 5.306], [7.967, 1.287, 2.214], [2.694, 3.089, 3.564], [10.723, 6.449, 7.433], [8.941, 5.006, 9.445], [3.506, 4.296, 0.108], [10.033, 8.872, 9.103], [8.172, 1.814, 8.59], [2.586, 2.243, 8.226], [4.26, 10.296, 4.934], [10.54, 3.207, 8.042], [7.351, 10.221, 9.701], [0.207, 7.031, 3.352], [2.487, 7.394, 0.909], [4.029, 5.963, 2.38], [0.198, 3.536, 0.202], [9.648, 5.619, 5.282], [9.565, 8.244, 5.573], [7.827, 3.684, 3.346], [0.135, 0.241, 7.517], [4.545, 2.635, 5.666], [8.445, 10.282, 6.766], [5.491, 2.267, 3.319], [0.325, 9.593, 1.135], [1.156, 9.478, 5.009], [10.483, 3.715, 3.382], [7.683, 1.857, 5.187], [6.206, 5.092, 1.369], [6.072, 7.251, 5.632], [0.126, 1.516, 2.351], [5.478, 10.098, 1.283], [2.498, 1.18, 5.761], [6.651, 10.094, 4.034], [5.141, 4.843, 4.335], [3.468, 0.177, 2.593], [7.671, 7.155, 10.409], [2.049, 5.793, 4.556], [2.209, 7.64, 6.294], [7.818, 3.361, 0.241], [5.851, 7.817, 2.349], [5.899, 0.443, 7.137], [2.249, 7.941, 8.975], [0.091, 6.781, 10.227]], "Sn": [[3.928, 9.041, 9.077], [3.729, 1.448, 4.099], [10.173, 10.237, 5.672], [4.372, 6.08, 0.4], [3.268, 4.37, 5.159], [0.457, 7.047, 5.414], [0.97, 1.994, 6.857], [1.313, 3.131, 2.039], [9.152, 10.623, 8.744], [6.622, 2.845, 1.758], [4.838, 9.342, 3.119], [2.219, 6.771, 2.79], [9.332, 2.044, 3.7], [6.444, 3.43, 4.981], [8.008, 6.853, 5.609], [9.223, 7.021, 8.978], [4.011, 1.137, 7.249], [3.74, 3.912, 8.915], [9.444, 5.426, 3.285], [1.147, 8.471, 10.536], [5.832, 6.13, 7.37], [3.898, 0.569, 0.628], [9.413, 2.977, 9.734], [6.368, 1.21, 9.242]]}}, "structure_relaxed_by_dft": {"cubic_cell_side_angstrom": 10.722, "positions_angstrom": {"Ga": [[7.025, 0.178, 5.742], [2.831, 6.656, 7.732], [7.723, 5.352, 0.225], [0.543, 0.585, 0.809], [5.827, 6.126, 3.135], [6.691, 8.682, 0.443], [0.625, 4.76, 7.615], [0.14, 5.318, 0.482]], "Ge": [[2.829, 9.218, 5.562], [7.922, 10.29, 2.738]], "O": [[5.462, 1.931, 0.334], [5.019, 7.937, 10.441], [5.167, 2.618, 8.324], [7.039, 4.742, 6.383], [10.082, 1.045, 10.149], [3.253, 8.268, 3.896], [2.171, 1.704, 0.759], [7.691, 6.376, 3.641], [7.736, 7.038, 7.612], [4.494, 7.587, 7.774], [2.109, 5.177, 8.673], [4.572, 0.22, 9.321], [3.973, 5.124, 6.924], [3.235, 9.929, 7.252], [5.272, 5.355, 9.221], [2.664, 9.935, 10.465], [1.4, 5.114, 1.812], [9.249, 10.594, 3.867], [9.225, 5.523, 1.357], [8.141, 9.134, 1.529], [1.532, 3.858, 6.207], [10.447, 1.543, 5.311], [7.957, 1.293, 2.207], [2.696, 3.086, 3.554], [10.708, 6.453, 7.428], [8.948, 5.001, 9.424], [3.505, 4.287, 0.133], [10.019, 8.863, 9.088], [8.152, 1.791, 8.573], [2.588, 2.235, 8.22], [4.271, 10.283, 4.928], [10.51, 3.188, 8.025], [7.32, 10.186, 9.695], [0.197, 7.025, 3.345], [2.493, 7.391, 0.908], [4.013, 5.936, 2.397], [0.194, 3.516, 0.201], [9.63, 5.604, 5.286], [9.55, 8.235, 5.56], [7.816, 3.684, 3.348], [0.144, 0.228, 7.509], [4.546, 2.619, 5.664], [8.431, 10.249, 6.761], [5.481, 2.251, 3.309], [0.319, 9.565, 1.152], [1.155, 9.464, 4.997], [10.471, 3.711, 3.385], [7.671, 1.839, 5.173], [6.195, 5.079, 1.378], [6.05, 7.236, 5.604], [0.135, 1.51, 2.357], [5.475, 10.099, 1.281], [2.491, 1.175, 5.741], [6.653, 10.057, 4.021], [5.136, 4.826, 4.342], [3.446, 0.171, 2.588], [7.664, 7.156, 10.369], [2.035, 5.781, 4.547], [2.207, 7.622, 6.28], [7.792, 3.35, 0.218], [5.832, 7.801, 2.337], [5.892, 0.443, 7.139], [2.239, 7.93, 8.96], [0.089, 6.783, 10.216]], "Sn": [[3.914, 9.029, 9.053], [3.726, 1.445, 4.088], [10.159, 10.222, 5.66], [4.373, 6.081, 0.418], [3.263, 4.365, 5.148], [0.455, 7.034, 5.403], [0.971, 1.985, 6.849], [1.313, 3.134, 2.033], [9.136, 10.602, 8.728], [6.61, 2.856, 1.758], [4.841, 9.325, 3.11], [2.212, 6.768, 2.786], [9.323, 2.037, 3.692], [6.442, 3.416, 4.987], [7.995, 6.852, 5.596], [9.215, 7.013, 8.953], [4.008, 1.142, 7.233], [3.732, 3.904, 8.922], [9.429, 5.413, 3.283], [1.143, 8.465, 10.521], [5.821, 6.123, 7.357], [3.889, 0.574, 0.627], [9.39, 2.966, 9.713], [6.349, 1.214, 9.234]]}}, "run_times": ["r²SCAN response to a field in our DFT code, 4 runs (98 to 103 atoms): 26 to 31 s each on one H100."]}